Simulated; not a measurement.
{"material": "amorphous Hf₀.₈Al₀.₂O₁.₉ on 4H-SiC", "family": "amorphous insulators on GaN and silicon carbide", "design": {"channel": "4H-SiC", "host": "Hf", "guest": "Al", "share": 0.2, "nitrogen": 0}, "what": "one cell of amorphous Hf₀.₈Al₀.₂O₁.₉", "formula": "Al8Hf32O76", "method": "Quenched from the melt with the learned potential PET-MAD, which also gave the vibrations, and relaxed with its cell in r²SCAN (our DFT code). The gap with vibrations is from one snapshot, so its difference from the gap at rest is noisy. A gap is at Γ. It passes over one filled level for every 20 anions, and up to as many empty ones that are spread over fewer than ten atoms. The optical permittivity is from r²SCAN in VASP.", "check_against_measurements": {"summary": "Barriers for holes were compared with 18 photoemission values from three groups, mostly of simple oxides on GaN. A change of insulator within one group's values was 0.63 eV off, against 1.03 eV for predicting no change, but among the metal oxides alone it was hardly better than predicting no change. Barriers for electrons failed the same check (1.6 eV off, no better than no change), and oxynitrides, the interface's own dipole and the other properties are unchecked.", "properties": {"barrier for holes": {"bar": "missed, with an error in a change of 0.63 eV, where 0.5 was allowed and predicting no change gives 1.03", "least_change_taken_as_resolved": "0.65 eV"}}, "failed": {"barrier for electrons": "an error in a change of 1.63 eV, against a bar of 0.50 and 1.60 for predicting no change"}}, "known_limit": "Against 12 measured cases on GaN and SiC, ten of this method's conduction edges were within about 0.8 eV, as often high as low. MgO's was about 3 eV too low, and that of an oxide of Al and Ti 1.5 eV too high. So a change in the barrier for electrons between insulators was no better than predicting none.", "caveats": ["By our own rule, a cell is partly crystallised if its cations' strongest Bragg peak is over half a perfect crystal's. Glassy ones have 0.15 to 0.4 of it, and some lie between.", "The hybrid's gaps of these glasses can miss those of real films by about 2 eV either way. Silica's is 9.9 eV against a measured 8.9 (Afanas'ev and Stesmans, 2000), and MgO's barriers on GaN are 2.3 eV for holes and 0.1 for electrons, against a measured 1.2 and 2.8 (Supardan and colleagues, 2019)."], "quench_ps": 13.8, "partly_crystallised": false, "density_g_cm3": 7.901, "optical_permittivity_zz": 3.851, "gap_ev": {"r2scan": 4.499, "hse06": 5.578, "dielectric_dependent_pbe0": 6.429, "dielectric_dependent_pbe0_with_vibrations": 6.259}, "cations": {"Al": {"anions_around": 4.5, "median_bond_angstrom": 1.789}, "Hf": {"anions_around": 6.281, "median_bond_angstrom": 2.099}}, "largest_force_left_ev_angstrom": 0.024, "structure_from_learned_potential": {"lattice_angstrom": [[11.47, 0.0, 0.0], [0.0, 11.47, 0.0], [0.0, 0.0, 11.47]], "sites_fractional": [["O", 0.2892, 0.624, 0.2348], ["O", 0.5153, 0.3453, 0.5425], ["O", 0.3064, 0.5273, 0.4312], ["O", 0.6963, 0.218, 0.5974], ["Hf", 0.4839, 0.9144, 0.4589], ["O", 0.2959, 0.237, 0.6405], ["O", 0.2315, 0.4608, 0.6869], ["Hf", 0.0032, 0.4035, 0.1648], ["Hf", 0.2566, 0.707, 0.3943], ["Hf", 0.1394, 0.6131, 0.6996], ["O", 0.7586, 0.145, 0.363], ["Al", 0.1085, 0.8515, 0.0215], ["Hf", 0.1255, 0.2603, 0.3577], ["O", 0.1311, 0.851, 0.424], ["Hf", 0.0156, 0.9742, 0.5094], ["O", 0.1247, 0.6473, 0.5233], ["Hf", 0.6658, 0.753, 0.3009], ["Hf", 0.8447, 0.0196, 0.9943], ["Hf", 0.6102, 0.3414, 0.7023], ["Hf", 0.7146, 0.7005, 0.8864], ["O", 0.9945, 0.6977, 0.2938], ["O", 0.3523, 0.3878, 0.1053], ["O", 0.0365, 0.1404, 0.982], ["O", 0.2487, 0.7439, 0.7351], ["Hf", 0.9663, 0.7073, 0.4623], ["Hf", 0.2812, 0.071, 0.5852], ["O", 0.3185, 0.2859, 0.3564], ["O", 0.859, 0.3127, 0.1051], ["O", 0.5306, 0.7148, 0.2061], ["O", 0.8595, 0.0311, 0.5702], ["O", 0.7827, 0.5356, 0.8727], ["Al", 0.0579, 0.2891, 0.9372], ["O", 0.7228, 0.3485, 0.3146], ["O", 0.5093, 0.1332, 0.4092], ["O", 0.9524, 0.3947, 0.9062], ["O", 0.2811, 0.1179, 0.0015], ["Hf", 0.7756, 0.3557, 0.9401], ["Hf", 0.9085, 0.731, 0.1474], ["O", 0.4119, 0.7505, 0.464], ["O", 0.2837, 0.0439, 0.7727], ["O", 0.4954, 0.2052, 0.1704], ["O", 0.7478, 0.7334, 0.7218], ["O", 0.9718, 0.9925, 0.3394], ["O", 0.6888, 0.0028, 0.7056], ["O", 0.3768, 0.3642, 0.8868], ["Hf", 0.5632, 0.6337, 0.5579], ["O", 0.6045, 0.3567, 0.8789], ["O", 0.955, 0.8994, 0.0535], ["O", 0.9888, 0.1931, 0.6943], ["O", 0.3655, 0.606, 0.0167], ["O", 0.145, 0.1044, 0.4522], ["O", 0.6505, 0.4129, 0.0829], ["Hf", 0.9776, 0.5866, 0.9337], ["Hf", 0.079, 0.0652, 0.8028], ["O", 0.7884, 0.1806, 0.9003], ["O", 0.4964, 0.439, 0.2821], ["Hf", 0.1089, 0.327, 0.6661], ["O", 0.7079, 0.9252, 0.9527], ["O", 0.4483, 0.9955, 0.6116], ["O", 0.7873, 0.343, 0.743], ["O", 0.1438, 0.5518, 0.8765], ["Al", 0.5402, 0.0305, 0.7299], ["Hf", 0.8181, 0.145, 0.7179], ["O", 0.1279, 0.0001, 0.6442], ["Al", 0.5593, 0.8928, 0.9628], ["O", 0.1438, 0.4176, 0.2696], ["O", 0.4689, 0.9328, 0.0773], ["O", 0.8162, 0.0912, 0.1591], ["O", 0.3239, 0.9841, 0.4372], ["O", 0.1397, 0.1544, 0.2201], ["O", 0.2753, 0.8167, 0.9957], ["O", 0.1607, 0.247, 0.8287], ["O", 0.5073, 0.1828, 0.7436], ["O", 0.9576, 0.2897, 0.3024], ["Hf", 0.6528, 0.4885, 0.2441], ["Hf", 0.3447, 0.4115, 0.554], ["Hf", 0.8419, 0.5278, 0.6881], ["Hf", 0.8024, 0.9837, 0.3092], ["O", 0.1507, 0.9534, 0.1303], ["O", 0.9348, 0.545, 0.1063], ["Al", 0.1517, 0.0981, 0.0812], ["Hf", 0.3538, 0.1945, 0.8423], ["O", 0.4824, 0.1622, 0.9639], ["Al", 0.4133, 0.1776, 0.2989], ["O", 0.913, 0.0157, 0.8172], ["Hf", 0.2986, 0.8706, 0.8366], ["O", 0.6267, 0.6044, 0.4013], ["O", 0.3434, 0.0622, 0.2291], ["O", 0.9966, 0.4508, 0.6612], ["Al", 0.822, 0.2331, 0.2406], ["Hf", 0.38, 0.7456, 0.1267], ["O", 0.5631, 0.7396, 0.9516], ["Hf", 0.3241, 0.4542, 0.2687], ["O", 0.9524, 0.8286, 0.5932], ["O", 0.1269, 0.9172, 0.8803], ["O", 0.8577, 0.5962, 0.5303], ["O", 0.0645, 0.7061, 0.0406], ["O", 0.6043, 0.8112, 0.5597], ["O", 0.8044, 0.8265, 0.4293], ["O", 0.6156, 0.9235, 0.3449], ["Hf", 0.2738, 0.4776, 0.9696], ["O", 0.4776, 0.9334, 0.8354], ["O", 0.1287, 0.3722, 0.0434], ["O", 0.8535, 0.7166, 0.9761], ["Hf", 0.7722, 0.8696, 0.6085], ["Hf", 0.5026, 0.3241, 0.0345], ["Al", 0.4163, 0.0787, 0.0887], ["O", 0.6606, 0.5121, 0.6506], ["O", 0.7806, 0.8488, 0.1974], ["O", 0.4322, 0.5471, 0.6207], ["Hf", 0.6329, 0.2453, 0.4394], ["O", 0.1548, 0.3462, 0.5054], ["O", 0.9711, 0.6412, 0.7633], ["O", 0.294, 0.8307, 0.2646], ["O", 0.7602, 0.6294, 0.2136], ["Hf", 0.1973, 0.9781, 0.3006]]}, "structure_after_r2scan": {"lattice_angstrom": [[11.408, -0.315, 0.511], [-0.315, 11.313, 0.12], [0.511, 0.12, 11.667]], "sites_fractional": [["O", 0.2524, 0.6544, 0.2618], ["O", 0.5414, 0.3489, 0.5468], ["O", 0.3118, 0.5349, 0.4236], ["O", 0.7043, 0.2148, 0.6107], ["Hf", 0.5101, 0.8827, 0.4928], ["O", 0.3001, 0.2628, 0.587], ["O", 0.2452, 0.4625, 0.6555], ["Hf", 0.9904, 0.3806, 0.1434], ["Hf", 0.2738, 0.7355, 0.4105], ["Hf", 0.1497, 0.6048, 0.6955], ["O", 0.7447, 0.1188, 0.38], ["Al", 0.1018, 0.8494, 0.0117], ["Hf", 0.1115, 0.2602, 0.3396], ["O", 0.1189, 0.86, 0.4184], ["Hf", 0.0324, 0.0031, 0.5121], ["O", 0.13, 0.6628, 0.5283], ["Hf", 0.6182, 0.7406, 0.2812], ["Hf", 0.837, 0.0111, 0.0025], ["Hf", 0.6224, 0.3395, 0.7083], ["Hf", 0.713, 0.6973, 0.9027], ["O", 0.9617, 0.7108, 0.3065], ["O", 0.34, 0.372, 0.1045], ["O", 0.0288, 0.1301, 0.971], ["O", 0.2667, 0.7397, 0.7232], ["Hf", 0.9755, 0.7307, 0.4708], ["Hf", 0.3163, 0.0861, 0.5515], ["O", 0.2933, 0.3094, 0.3324], ["O", 0.8279, 0.3024, 0.1151], ["O", 0.5067, 0.7295, 0.1699], ["O", 0.8866, 0.0592, 0.5963], ["O", 0.7932, 0.5312, 0.8793], ["Al", 0.0508, 0.2795, 0.9032], ["O", 0.687, 0.3148, 0.3259], ["O", 0.4487, 0.1553, 0.4144], ["O", 0.9518, 0.394, 0.9307], ["O", 0.2738, 0.1028, 0.9895], ["Hf", 0.7699, 0.3503, 0.9522], ["Hf", 0.893, 0.7167, 0.155], ["O", 0.4569, 0.7403, 0.4098], ["O", 0.3063, 0.0433, 0.7412], ["O", 0.4994, 0.2109, 0.1667], ["O", 0.7662, 0.7434, 0.7461], ["O", 0.9844, 0.0207, 0.3484], ["O", 0.6969, 0.0097, 0.7292], ["O", 0.3815, 0.3674, 0.8829], ["Hf", 0.64, 0.6267, 0.5609], ["O", 0.6105, 0.3527, 0.8817], ["O", 0.9487, 0.8966, 0.0499], ["O", 0.9915, 0.2232, 0.7632], ["O", 0.3199, 0.5858, 0.0738], ["O", 0.1955, 0.0921, 0.4211], ["O", 0.6458, 0.4145, 0.0796], ["Hf", 0.9785, 0.5862, 0.9399], ["Hf", 0.0764, 0.0572, 0.7986], ["O", 0.7829, 0.1716, 0.9158], ["O", 0.4834, 0.4699, 0.2605], ["Hf", 0.1263, 0.3094, 0.6455], ["O", 0.7029, 0.8997, 0.964], ["O", 0.5172, 0.044, 0.5769], ["O", 0.7997, 0.3406, 0.7509], ["O", 0.1525, 0.5454, 0.8742], ["Al", 0.5504, 0.0435, 0.723], ["Hf", 0.8225, 0.1556, 0.7343], ["O", 0.1331, 0.0768, 0.6318], ["Al", 0.5493, 0.8825, 0.9494], ["O", 0.1262, 0.4197, 0.2484], ["O", 0.4543, 0.9325, 0.0623], ["O", 0.8125, 0.076, 0.1698], ["O", 0.3331, 0.9094, 0.5113], ["O", 0.1221, 0.1563, 0.2034], ["O", 0.2709, 0.8095, 0.9801], ["O", 0.1833, 0.2413, 0.8138], ["O", 0.5062, 0.1895, 0.7454], ["O", 0.939, 0.2822, 0.2897], ["Hf", 0.6491, 0.4667, 0.2457], ["Hf", 0.3821, 0.4393, 0.5382], ["Hf", 0.864, 0.5217, 0.7036], ["Hf", 0.8116, 0.9681, 0.3233], ["O", 0.1426, 0.9488, 0.1187], ["O", 0.9291, 0.5335, 0.118], ["Al", 0.1366, 0.0994, 0.0688], ["Hf", 0.3525, 0.1908, 0.8459], ["O", 0.477, 0.1658, 0.9634], ["Al", 0.3917, 0.2004, 0.2855], ["O", 0.9076, 0.0051, 0.8183], ["Hf", 0.303, 0.8701, 0.8202], ["O", 0.6477, 0.5965, 0.394], ["O", 0.327, 0.0783, 0.2187], ["O", 0.022, 0.4514, 0.6639], ["Al", 0.7994, 0.2172, 0.251], ["Hf", 0.3491, 0.76, 0.1277], ["O", 0.545, 0.7288, 0.9298], ["Hf", 0.3052, 0.4837, 0.2484], ["O", 0.9771, 0.8542, 0.611], ["O", 0.1291, 0.9101, 0.8674], ["O", 0.8508, 0.6162, 0.5542], ["O", 0.0593, 0.7023, 0.0446], ["O", 0.6233, 0.8037, 0.5891], ["O", 0.8314, 0.8562, 0.4661], ["O", 0.6235, 0.9098, 0.3592], ["Hf", 0.2647, 0.4619, 0.9722], ["O", 0.4808, 0.9342, 0.823], ["O", 0.1276, 0.3422, 0.0219], ["O", 0.8535, 0.7084, 0.9848], ["Hf", 0.7988, 0.8864, 0.6416], ["Hf", 0.4964, 0.3281, 0.0331], ["Al", 0.4096, 0.0779, 0.0829], ["O", 0.6813, 0.5092, 0.6786], ["O", 0.7746, 0.835, 0.2182], ["O", 0.4775, 0.5686, 0.6005], ["Hf", 0.6127, 0.2054, 0.4668], ["O", 0.0586, 0.2649, 0.5052], ["O", 0.9857, 0.6408, 0.7701], ["O", 0.3007, 0.8581, 0.2707], ["O", 0.7258, 0.6238, 0.1863], ["Hf", 0.1774, 0.9801, 0.282]]}, "run_times": ["r²SCAN and HSE06 on the channel's crystal in our DFT code (8 atoms): 8 s on 16 vCPUs (Intel Xeon).", "melt, quench and vibrations of the glass with PET-MAD, 6 runs (116 atoms): 1,861 to 2,797 s each on 4 vCPUs (AMD EPYC).", "r²SCAN relaxation of the glass in our DFT code, 6 runs (116 atoms): 190 to 754 s each on 16 vCPUs (AMD EPYC, Intel Xeon).", "levels of the glass in our DFT code, once with HSE06 and twice with dielectric-dependent PBE0, 6 runs (116 atoms): 586 to 992 s each on 16 vCPUs (AMD EPYC, Intel Xeon).", "melt and quench of the insulator on the channel with PET-MAD, 10 runs (267 atoms): 998 to 1,967 s each on 16 vCPUs (AMD EPYC).", "r²SCAN relaxation of the stack in our DFT code, 10 runs (363 atoms): 202 to 383 s each on 16 vCPUs (AMD EPYC, Intel Xeon)."]}